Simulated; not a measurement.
{"formula": "TaCo2", "space_group": "P6_3/mmc", "property": "lattice thermal conductivity", "of": {"temperature_K": 600}, "method": {"name": "the phonons' Boltzmann equation with three-phonon, four-phonon and isotope scattering but none by electrons or spins, and wave-like tunnelling between branches, on forces from r²SCAN", "program": "The DFT code, phono3py 4.13 and FourPhonon 1.3, with our own scripts for the force constants", "known_error": "In our test on six metals, against the lattice's part in published calculations that have the electrons' scattering, three came within 15% and three were about 2 to 4 times too high, and four carbides and nitrides that we checked for their high values were 4 to 9 times too high."}, "notes": ["Its metals are perfectly ordered here, and a real alloy of them may not be. The conductivity is the ordered model's. Scattering by disorder is left out, so the disordered alloy's may be several times lower, above all where it mixes unlike masses.", "The conductivity is a mean over directions, for the perfect lattice as it is at 0 K, whether or not that survives to this temperature.", "The force constants were fitted to the forces in 60 randomly displaced supercells, without the long-range forces of Born charges, which need a gap.", "The forces are those of the ferromagnetic state that was calculated, at 0 K. Heat that the spins carry is left out, and so is their scattering of phonons. That scattering would lower the lattice's part, above all where the spins are disordered.", "In r²SCAN the crystal has no gap, or one of under 0.1 eV. Heat that electrons carry, which is most of a good metal's, is left out, and so is their scattering of phonons. In our test, InAs, InSb and black phosphorus, whose calculated gaps are under 0.1 eV, came within 13% of their measured conductivities. Cu, TiC and θ-TaN came within 15% of the lattice's part in published calculations that have that scattering, but W was 4 times as high. Al was about 2 to 3.5 times as high as published even without it. TiN, HfN, TaC and NbC, which were checked for their high values, were 4 to 9 times as high as published lattice parts.", "The strongest bonds set the cubic forces' share, which says little of a loosely held atom.", "The carriers' medians are weighted by the heat that each mode carries, and that of the free path needn't be the product of the other two. These medians follow whichever modes still carry the heat, so more scattering can raise them.", "Branches are counted from the lowest at each wavevector.", "The phonons' mesh has 847 wavevectors, and a listed mode's share of the heat is that of all its equivalent wavevectors together. The modes nearest Γ also stand for the longer waves that the mesh misses, so their shares, and those of the lowest frequencies, depend on the mesh.", "Tunnelling between branches is in the conductivity, and is left out of the shares of the heat and of the medians.", "The grains' walls are taken to scatter every phonon. The values by axis within one grain have the bulk crystal's tunnelling.", "An element's sites are numbered in the order in which the structure lists them.", "The heat capacity and the diffusivity too are the vibrations' alone.", "The supercells' electrons are smeared by 0.2 eV, which weakens any anomaly that comes from the Fermi surface.", "Wavevectors q are in the reciprocal axes of the conventional cell.", "The values leave out spin–orbit coupling.", "The remaining notes are on the crystal's structure and ground state.", "r²SCAN puts the magnetic metals Cr, Fe and Co too low in energy beside many of their compounds, so one that has been made can seem unstable, most of all where that element is among its competing phases.", "r²SCAN can give a metal moments that are too large, or that the real one lacks, and can choose the wrong order."], "caution": "Some of these results are doubtful; see the notes after them.", "structure": {"cell": {"a": 4.784, "c": 7.766}, "sites": [["Ta", "4f", "1/3", "2/3", 0.0584], ["Co", "2a", 0, 0, 0], ["Co", "6h", 0.8297, 0.6594, 0.25]], "relaxed_in": "r²SCAN", "starting_structure": "a calculated one from the Materials Project"}, "values": {"conductivity_W_per_m_K": 3.9, "conductivity_by_axis_W_per_m_K": {"a": 3.9, "b": 3.9, "c": 4.0}, "isotopically_pure_conductivity_W_per_m_K": 3.9, "conductivity_in_100_nm_grains_W_per_m_K": 3.1, "conductivity_by_axis_within_one_100_nm_grain_W_per_m_K": {"a": 3.0, "b": 3.0, "c": 3.2}, "frequency_below_which_heat_is_carried_in_100_nm_grains_cm-1": {"50%": 134, "90%": 228}, "percent_of_heat_by_the_lowest_three_branches_in_100_nm_grains": 32, "lattice_thermal_diffusivity_mm2_per_s": 1.2, "isochoric_heat_capacity_MJ_per_m3_K": 3.18, "heat_carriers": {"median_free_path_nm": 8.4, "median_speed_km_per_s": 2.0, "median_lifetime_ps": 5.0, "percent_of_heat_capacity_that_carries_half_the_heat": 2.0}, "frequency_below_which_heat_is_carried_cm-1": {"50%": 65, "90%": 219}, "percent_of_heat_by_frequency_cm-1": {"0 to 25": 17, "25 to 50": 24, "50 to 75": 12, "75 to 100": 4, "100 to 125": 3, "125 to 150": 7, "150 to 175": 9, "175 to 200": 8, "200 to 225": 8, "225 to 250": 5, "over 250": 4}, "percent_of_heat_by_branch": {"1": 14, "2": 18, "3": 13, "4": 3, "5": 8, "6": 1, "7 to 36": 43}, "modes_that_carry_the_most_heat": [{"branch": 2, "at": "q = (1/11, 0, 0)", "equivalent_wavevectors": 6, "frequency_cm-1": 17, "speed_km_per_s": 2.2, "lifetime_ps": 120, "percent_of_heat": 5.9}, {"branch": 3, "at": "q = (1/11, 0, 1/7)", "equivalent_wavevectors": 12, "frequency_cm-1": 42, "speed_km_per_s": 4.0, "lifetime_ps": 18, "percent_of_heat": 4.8}, {"branch": 3, "at": "q = (1/11, 0, 0)", "equivalent_wavevectors": 6, "frequency_cm-1": 34, "speed_km_per_s": 4.4, "lifetime_ps": 25, "percent_of_heat": 4.7}, {"branch": 1, "at": "q = (1/11, 0, 1/7)", "equivalent_wavevectors": 12, "frequency_cm-1": 21, "speed_km_per_s": 2.1, "lifetime_ps": 41, "percent_of_heat": 2.9}, {"branch": 1, "at": "q = (1/11, 0, 0)", "equivalent_wavevectors": 6, "frequency_cm-1": 17, "speed_km_per_s": 2.2, "lifetime_ps": 46, "percent_of_heat": 2.2}, {"branch": 2, "at": "q = (1/11, 0, 1/7)", "equivalent_wavevectors": 12, "frequency_cm-1": 24, "speed_km_per_s": 2.5, "lifetime_ps": 20, "percent_of_heat": 2.1}, {"branch": 2, "at": "q = (0, 0, 1/7)", "equivalent_wavevectors": 2, "frequency_cm-1": 13, "speed_km_per_s": 2.1, "lifetime_ps": 140, "percent_of_heat": 1.7}, {"branch": 1, "at": "q = (0, 0, 1/7)", "equivalent_wavevectors": 2, "frequency_cm-1": 13, "speed_km_per_s": 2.1, "lifetime_ps": 140, "percent_of_heat": 1.7}], "heat_capacity_weighted_anharmonic_linewidth_percent_of_frequency": 1.9, "cubic_forces_at_classical_thermal_displacements_percent_of_harmonic": 18, "four_phonon_percent_of_heat_carrying_phonons_scattering": 14, "tunnelling_percent_of_conductivity": 7}, "ground_state": {"method": "r²SCAN", "program": "dft", "energy_above_hull_meV_per_atom": 38, "magnetic_order": "ferromagnetic", "kind_of_order_is_decided_in_this_method": false}, "notes_on_the_results": {"notes": ["The conductivity would be 18% higher without four-phonon scattering, and 2% lower in the relaxation-time approximation.", "Our own correction for the longest sound waves, which phono3py's mesh samples poorly, gives 11% of the conductivity.", "Tunnelling isn't calculated again for the mean values without four-phonon scattering, with one isotope of each element and in grains, but is held at 0.27 W/(m K).", "By the fitted force constants, the lowest optical mode at Γ is 54 cm⁻¹, moving the atoms mostly perpendicular to c, with 96% of its kinetic energy on Ta; and the lowest mode of the waves that double the cell, at A, is 40 cm⁻¹, moving the atoms mostly perpendicular to c, with 76% of its kinetic energy on Ta and 24% on Co (16% on Co2). But a separate calculation by frozen waves gave 230i cm⁻¹ for the lowest optical mode at Γ. So at least one of the two calculations is off there, and the conductivity may be too.", "The fitted force constants give no imaginary phonon.", "Its harmonic spectrum, by frozen waves, has a mode of 230i cm⁻¹ at Γ, so the crystal may distort at 0 K, and all of this is for the undistorted structure. r²SCAN can invent an imaginary mode in a magnetic metal: in our test it gave a stable ferromagnet (hcp Co) a large one, in two programs. In those waves only one wavevector has an imaginary mode, as in that test, so it may well be invented, and the same error may be in the other modes.", "The remaining notes are on the crystal's structure and ground state.", "Another structure of this formula, one built by analogy in space group I4/mmm, lies 16 meV per atom below the crystal.", "The magnetic order is undecided, since the lowest states are too close to rank with confidence."]}, "run_times": {"this_property": ["Drawing of randomly displaced supercells: 1 s on 4 vCPUs (AMD EPYC).", "r²SCAN single point, 66 runs (spin-polarised): from 56 s (36 atoms, 3×3×3 k-mesh) to 7.5 min (60 atoms, 60 k-points) on 16 vCPUs (AMD EPYC), summing to 2.7 h.", "phono3py and FourPhonon, phonon Boltzmann transport with three-phonon scattering and randomly sampled four-phonon processes, after a fit of force constants to given forces (12 atoms, 847 three-phonon q-points): 2.7 min on 16 vCPUs (AMD EPYC).", "Together these used 43 vCPU-hours."]}}